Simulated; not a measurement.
{"material": "amorphous Si₉₃Al₇ oxynitride with 93% N", "nominal_atomic_percent": {"Al": 2.99, "N": 53.28, "O": 4.01, "Si": 39.72}, "how_its_cells_were_made": "The learned potential PET-MAD-S 1.6 cooled 6 melts of about 101 atoms (starting temperature 3800 to 4400 K) at 83 to 96 K/ps, with its pressure corrected to DFT's, to 45% of their starting temperature, and then to 300 K in a few ps. VASP, in r²SCAN+rVV10 without spin, then relaxed each glass's atoms and volume at 0 K. Springs kept the hot anions from pairing. So fast a quench leaves more disorder than a real glass has, and the composition may really crystallise or unmix.", "cell": "Number 6 of 6. One cell's values scatter about the glass's.", "atoms_in_the_cell": {"Al": 3, "N": 55, "O": 4, "Si": 41}, "structure": {"method": "A learned potential's quench, last relaxed in r²SCAN+rVV10 by our DFT code.", "cubic_cell_side_angstrom": 10.447, "positions_angstrom": {"Al": [[3.26, 9.09, 9.18], [1.64, 3.72, 10.43], [5.65, 7.32, 0.52]], "N": [[10.08, 6.39, 0.28], [0.28, 3.47, 6.17], [8.9, 8.75, 1.2], [3.76, 6.16, 3.13], [1.35, 7.74, 2.05], [3.08, 8.17, 7.56], [2.33, 1.86, 9.95], [6.93, 9.31, 9.69], [4.76, 6.4, 5.92], [1.7, 5.77, 6.82], [5.03, 3.78, 7.69], [6.37, 5.45, 4.26], [7.09, 4.27, 9.44], [9.71, 8.35, 8.57], [6.02, 8.9, 1.67], [5.81, 1.83, 6.18], [3.66, 0.37, 1.01], [2.26, 5.28, 0.96], [1.27, 3.66, 8.65], [2.74, 2.25, 6.71], [6.93, 1.65, 8.67], [4.79, 9.09, 5.52], [1.05, 5.33, 3.84], [5.23, 5.47, 0.82], [0.64, 0.93, 4.99], [9.07, 0.16, 9.08], [3.48, 3.61, 2.26], [0.7, 0.7, 7.71], [1.48, 6.82, 9.32], [7.55, 3.98, 1.79], [9.29, 1.76, 2.84], [6.78, 6.02, 7.32], [4.27, 3.77, 4.92], [4.43, 0.22, 8.85], [9.56, 2.43, 0.02], [1.98, 2.8, 3.95], [9.18, 6.77, 2.72], [6.81, 2.58, 3.6], [7.98, 3.63, 6.96], [9.9, 9.33, 3.74], [8.69, 1.54, 5.99], [9.6, 5.49, 8.07], [7.53, 7.93, 5.3], [1.55, 9.7, 9.89], [2.4, 7.64, 4.89], [4.01, 8.15, 0.14], [7.42, 0.95, 0.95], [4.4, 1.2, 3.93], [6.96, 9.7, 7.29], [0.85, 0.71, 1.89], [6.49, 10.3, 4.27], [8.83, 4.35, 4.34], [3.7, 9.05, 2.96], [7.36, 6.57, 0.28], [10.08, 6.88, 5.21]], "O": [[3.99, 5.95, 8.53], [9.54, 9.47, 6.27], [4.98, 2.61, 10.22], [0.78, 3.45, 1.62]], "Si": [[10.21, 6.79, 9.06], [4.37, 9.27, 1.38], [1.29, 6.4, 5.26], [8.21, 9.23, 8.53], [7.96, 4.93, 8.05], [0.56, 4.6, 7.46], [6.52, 9.31, 5.67], [10.09, 0.55, 6.31], [10.4, 0.53, 3.44], [1.96, 0.39, 0.64], [10.27, 2.07, 1.47], [5.13, 5.5, 7.49], [2.56, 6.64, 8.07], [7.32, 4.23, 3.51], [9.26, 8.37, 5.09], [3.84, 5.17, 1.65], [4.63, 5.39, 4.44], [4.01, 1.31, 10.1], [7.34, 2.03, 6.96], [6.02, 1.45, 4.52], [8.72, 6.99, 1.07], [3.64, 2.69, 3.66], [1.47, 2.38, 5.46], [0.18, 9.92, 8.9], [6.07, 10.39, 8.62], [4.7, 9.94, 4.01], [1.32, 6.68, 0.62], [6.66, 6.5, 5.63], [1.74, 2.05, 8.21], [10.1, 8.3, 2.42], [7.74, 2.18, 2.17], [2.76, 7.65, 3.19], [7.37, 9.61, 0.95], [5.93, 3.12, 9.01], [4.37, 2.85, 6.4], [9.8, 5.72, 3.91], [6.83, 4.97, 0.56], [3.68, 7.96, 6.02], [1.79, 4.1, 2.83], [9.1, 3.28, 5.7], [8.36, 1.41, 9.95]]}}, "density": {"method": "The volume that VASP's r²SCAN+rVV10 gave after the learned potential's quench.", "known_error": "It was 4% from the measured density (root mean square) in 45 oxide glasses and dense films.", "g_per_cm3": 3.01}, "thermal_conductivity": {"method": "Calculated by the harmonic theory of Allen and Feldman, in r²SCAN+rVV10 without spin, by our plane-wave PAW DFT code. That relaxed the cell's atoms again at its volume, to 0.003 eV/Å, and found its force constants by perturbation theory, at 500 eV and Γ. They were interpolated to 4×4×4 wavevectors, with the long-ranged forces of the Born charges. A mode's diffusivity sums its couplings to the others by the heat flux, and we gave that sum's delta function a Gaussian's standard deviation of 1.8 meV, which is four spacings of the lower half of the modes. The modes have Bose–Einstein statistics, and the structure is frozen at every temperature. Anharmonicity, the long free paths of sound waves, any electrons' heat and a film's interfaces are left out.", "known_error": "It usually reads low, and it failed its check on films. For about 55 bulk oxide glasses at room temperature, it gave a median 0.8 of the measured value, and 0.65 to 1.1 for eight in ten. About a quarter of those were measured as diffusivities, which we multiplied by our own heat capacities. For 19 oxide and nitride films the median was 0.8 too, but that range was 0.5 to 1.6, and it predicted the changes between one laboratory's films no better than assuming none. In–Zn and In–Ga–Zn oxides read 0.45 to 0.75, and no oxide of Hf or Zr could be checked. Other temperatures are nearly unchecked, and the cold values can be much lower still, as Si₃N₄'s was at 100 K.", "cautions": ["Some of these results are doubtful; see the notes after them."], "at_300_k_w_per_m_k": 1.38, "along_x_y_and_z_at_300_k_w_per_m_k": [1.42, 1.35, 1.36], "by_temperature_w_per_m_k": {"100 K": 0.494, "150 K": 0.805, "200 K": 1.05, "250 K": 1.24, "300 K": 1.38, "400 K": 1.56, "500 K": 1.68, "600 K": 1.75}, "notes_on_the_results": {"cautions": ["In this cell, halving or doubling the Gaussian changes the value at 100 K by 19%."]}}, "dielectric_response": {"method": "Perturbation theory in r²SCAN+rVV10 by our DFT code, on a shifted 2×2×2 mesh, with the ions' part from the harmonic modes at Γ. One soft mode can dominate that part in a cell.", "known_error": "These weren't themselves checked against measurements. In 356 oxide cells both constants were a median 2% above those of a method in VASP, whose static constant erred by about 25% against measured oxides. That one was 1.6 to 1.8 times too high for five of nine films with much La or Zr, and only 0.4 to 0.6 of the four highest measured constants, those of Nb₂O₅, SrTa₂O₆, LaLuO₃ and a bismuth borate.", "electronic_dielectric_constant": 4.01, "static_dielectric_constant": 8.18, "mean_born_charges_e": {"Al": 2.88, "N": -2.43, "O": -2.05, "Si": 3.25}}, "run_times": ["r²SCAN+rVV10 relaxation, perturbation theory with a field and Allen–Feldman sums in our DFT code (103 atoms): 312 s on 16 vCPUs (AMD EPYC)."]}